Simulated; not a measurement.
{"formula": "SrCa2PbSe4", "space_group": "P2/m", "property": "band gap", "method": {"name": "HSE06, without phonons or spin–orbit coupling, but for the values that name the coupling", "program": "dft", "known_error": "In our tests on 56 compounds of Tl, Pb or Bi, HSE06 without spin–orbit coupling missed the measured gap by 0.5 eV on average, and was usually too wide."}, "notes": ["The change that spin–orbit coupling makes to the gap is from HSE06 made self-consistent with it.", "In our tests on 16 gaps under 4 eV, HSE06 with the coupling was 0.2 eV narrower than measured on average, and it can be 1 eV narrower in an ionic crystal.", "Coordinates of k are in the reciprocal axes of the conventional cell."], "structure": {"cell": {"a": 7.403, "b": 4.276, "c": 7.451, "beta": 109.37}, "sites": [["Sr", "1a", 0, 0, 0], ["Ca", "1f", 0, 0.5, 0.5], ["Ca", "1g", 0.5, 0, 0.5], ["Pb", "1e", 0.5, 0.5, 0], ["Se", "2m", 0.2457, 0, 0.7363], ["Se", "2n", 0.2547, 0.5, 0.2634]], "relaxed_in": "r²SCAN+rVV10", "starting_structure": "a calculated one from the Alexandria database"}, "values": {"band_gap_eV": 2.85, "gap_type": "indirect", "valence_top_at": "zone-boundary point k = (0, 0, 0.5)", "conduction_bottom_at": "zone-boundary point k = (0.5, 0, 0)", "least_direct_gap_eV": 2.95, "least_direct_gap_at": "zone-boundary point k = (0.5, 0, 0)", "band_gap_with_spin_orbit_eV": 2.47, "least_direct_gap_with_spin_orbit_eV": 2.54}, "ground_state": {"method": "r²SCAN+rVV10", "program": "dft", "energy_above_hull_meV_per_atom": 19, "band_gap_eV": 2.57, "band_gap_with_spin_orbit_eV": 2.17, "magnetic_order": "none"}, "run_times": {"this_property": ["HSE06 single point with band energies (8 atoms, 48 k-points, bands at 4 k-points): 13 s on 16 vCPUs (AMD EPYC).", "HSE06 single point (8 atoms, 16 k-points): 12 s on 16 vCPUs (Intel Xeon).", "HSE06+SOC single point (8 atoms, 16 k-points): 3.0 min on 16 vCPUs (Intel Xeon).", "Together these used 55 vCPU-minutes."]}}